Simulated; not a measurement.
{"formula": "Te2Br", "space_group": "Cm", "property": "effective masses", "method": {"name": "r²SCAN+rVV10 without spin–orbit coupling or phonons, as the bare bands' conductivity masses, averaged over each edge's carriers at 300 K", "program": "The DFT code and BoltzTraP2 26.3.1", "known_error": "In our tests against HSE06 with spin–orbit coupling, r²SCAN's mean masses were 8% off for the electrons of 12 semiconductors and 13% off for the holes of nine, which were mostly too light."}, "notes": ["A carrier's mass is the harmonic mean over directions.", "The distance to the next band is the least at one k-point, among the states within 0.1 eV of the edge.", "Spin–orbit coupling on its heavy atoms can change the masses markedly.", "Coordinates of k are in the reciprocal axes of the conventional cell.", "The remaining notes are on the crystal's structure and ground state.", "With spin–orbit coupling a gap in r²SCAN+rVV10 is usually too narrow, so it needn't be nearer the real one than the gap without."], "caution": "The crystal's structure or ground state is in some doubt; see the notes after the results.", "values": {"electron_mass_mₑ": 0.86, "electron_masses_by_direction_mₑ": {"along b": 0.44, "at 14° from the normal to the ab plane": 0.93, "at 14° from a": 8.7}, "electron_density_of_states_mass_mₑ": 4.4, "effective_density_of_conduction_states_at_300_K_per_cm3": 2.3e+20, "conduction_bottom_at": "near k = (0.06, 0.48, 0.2)", "distance_to_the_next_conduction_band_eV": 0.47, "hole_mass_mₑ": 0.58, "hole_masses_by_direction_mₑ": {"along [10−1]": 1.2, "across that direction": 0.46}, "hole_density_of_states_mass_mₑ": 1.0, "effective_density_of_valence_states_at_300_K_per_cm3": 2.7e+19, "valence_top_at": "zone-boundary point k = (1, 0, −0.5)", "distance_to_the_next_valence_band_eV": 0.31}, "structure": {"cell": {"a": 13.764, "b": 4.012, "c": 9.011, "beta": 125.22}, "sites": [["Te", "2a", 0, 0, 0], ["Te", "2a", 0.2038, 0, 0.3996], ["Te", "2a", 0.3622, 0, 0.0185], ["Te", "2a", 0.6078, 0, 0.5049], ["Br", "2a", 0.7184, 0, 0.0681], ["Br", "2a", 0.9914, 0, 0.5947]], "relaxed_in": "r²SCAN+rVV10", "starting_structure": "a calculated one from the Alexandria database"}, "ground_state": {"method": "r²SCAN+rVV10", "program": "dft", "energy_above_hull_meV_per_atom": 15, "magnetic_order": "none"}, "notes_on_the_results": {"notes": ["The remaining notes are on the crystal's structure and ground state.", "The crystal's relaxation moved far from the starting structure.", "The crystal lies 15 meV per atom above another structure of this formula, a measured one (COD 1527657) in space group Pnma.", "At its size, the gap in r²SCAN+rVV10 is typically 20 to 40% too narrow, by our tests, and can be under half the real one."]}, "run_times": {"this_property": ["r²SCAN+rVV10 single point with band energies, 3 runs (6 atoms, 120 k-points): from 29 s (bands at 72 k-points) to 30 s (bands at 15 k-points) on 4 vCPUs (Intel Xeon), summing to 88 s.", "r²SCAN+rVV10 single point with band energies, 4 runs (6 atoms, 120 k-points): from 7 s (bands at 266 k-points) to 21 s (bands at 320 k-points) on 16 vCPUs, summing to 55 s.", "BoltzTraP2, band interpolation and Boltzmann transport (6 atoms, 3 bands, 603 irreducible k-points): 33 s on 4 vCPUs (AMD EPYC).", "Together these used 23 vCPU-minutes."]}}